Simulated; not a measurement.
{"fragment": "H", "formula": "H", "covered_by": "NH*, 6 in the cell, or 5.9 a nm²", "face": "Ru(0001)", "about": "Part of a network of reactions for the thermal atomic layer deposition of Ru on itself. The slab was cut from the crystal at rev-vdW-DF2's lattice (a = 2.711, c = 4.276 Å), and is 6.4 Å thick, with its lowest 50% of atoms held. In rev-vdW-DF2's tests of this slab with Cl, CO and an adatom, a finer k-mesh than the energies' moved an energy of adsorption by up to 0.01 eV (0.5%), a wider cell (where the site was the same) by 0.01 eV (0.6%), and more held layers by 0.07 eV (3.3%), where the percentages are of those energies' mean size.", "method": "Plane-wave PAW DFT in our DFT code. rev-vdW-DF2 made the structures and vibrations, from starts that learned potentials proposed, and r²SCAN+rVV10, optB88-vdW and RPBE are single points on those structures. optB88-vdW is close kin to rev-vdW-DF2, so their agreement shows little. RPBE has no dispersion, so it binds large fragments too weakly, to the slab and to each other. A star marks what is adsorbed. Energies are electronic, with no zero-point energy unless they say so. PET-MAD ran with D3 dispersion. The slab is Ru64, with its lowest 32 atoms held, in a cell of 1.02 nm² by 22.5 Å, with a dipole correction. Its k-mesh is 2×2 shifted for structures and 3×3 shifted for energies, which are extrapolated from a Gaussian smearing of 0.2 eV. Each energy had a search for lower electronic states. rev-vdW-DF2's also tested for a magnet, and the other methods have spin only where it found one. In a bond or a structure the slab's atoms are marked (s) and the layer's (l), and z is from the slab's highest atom under the layer alone. Atoms count as bonded within 1.22 times the sum of their covalent radii plus 0.1 Å, and hollows of different stacking aren't told apart. Wavenumbers are with the slab held still, so by the reduced mass the stretch of a bond to one of its atoms is too low, by up to about half where that atom is much the lighter. The layer is held still too, so the stretch of a heavy atom's bond to one of its light atoms can be several times too low. The layer's copies are spectators, and whatever the equation names is added to them. Every structure has that same count, which stay whole on the slab but are arranged anew, and its energy is taken against the layer alone, as its own search arranged it, which needn't be the lowest way. What is added can squeeze the spectators into the rest of a small cell, which can cost more than on a wide face at this coverage. Only a metal atom that is added, bare or in a complex, may bond to spectators, and not if one of its ligands is their like. Any other bond to one counts as another species, and so as another step. Whether such a layer would form, or last at a process's temperature, isn't tested here.", "the_layer_alone_in_rev-vdW-DF2": {"copies_by_their_bonds": {"N to 3 Ru": 6}}, "known_errors": ["Against 9 binding energies of H, O and small molecules on Ru, Rh and Ir, derived from measurements, the mean absolute error was 0.33 eV (29% of the mean size) in rev-vdW-DF2, 0.49 (43%) in r²SCAN+rVV10, 0.33 (29%) in optB88-vdW and 0.29 (25%) in RPBE. In rev-vdW-DF2, all of them were too strong. RPBE's error is mostly that of NH₃ and two alkanes, which it binds too weakly or not at all. In rev-vdW-DF2, 7 differences between them of over 0.2 eV (0.61 on average) were 25% off, and 100% had the right sign. So rev-vdW-DF2 missed our pass mark (0.2 eV and 25%, with differences under 50% off and 85% right in sign). Trends between faces are barely tested. No measured case had a halogen, a precursor or a large ligand, or was on Mo or a compound.", "That check is of clean faces. Among spectators only two values were checked, water's binding among O on Ru and CO's barrier to burning among O on Rh (with 0.44 of a layer, against the measured 0.5), and the mean absolute error was 0.18 eV (20% of the mean size) in rev-vdW-DF2, 0.33 (37%) in r²SCAN+rVV10, 0.18 (21%) in optB88-vdW and 0.27 (30%) in RPBE. These are too few for a pass.", "A lower arrangement may exist. A fragment that is no step's reactant has seldom had such a start.", "Of 161 random states and tops on covered faces, a search twice as long from another seed found one lower by over 0.1 eV for 29 (18%), by 1.12 eV at most, and only a higher one for 25. It found one for 1 of the 2 that had none.", "In 14 random cases with no spin in the narrower cells, VASP's r²SCAN+rVV10 gave the saddles' heights over their two ends within 0.008 eV of this program's on average (1.0% of their mean size), and 0.04 eV at worst."], "search": "The learned potential PET-MAD relaxed 56 starts, and then 32 changes to the lowest. Another learned potential relaxed the lowest again. DFT relaxed 5 of the proposed structures.", "reaction": "0.5 H2(g) → H*", "its_energy_eV": {"covered": {"rev-vdW-DF2": -0.57, "r²SCAN+rVV10": -0.6, "optB88-vdW": -0.49, "RPBE": -0.44, "range": "0.16 eV, 30% of their mean size (0.11 eV without RPBE)", "signs": "agree"}, "clean": {"rev-vdW-DF2": -0.62, "r²SCAN+rVV10": -0.73, "optB88-vdW": -0.56, "RPBE": -0.47}}, "rise_from_the_clean_face_eV": {"rev-vdW-DF2": 0.05, "r²SCAN+rVV10": 0.13, "optB88-vdW": 0.07, "RPBE": 0.03, "range": "0.10 eV, of values near zero (0.08 eV without RPBE)", "signs": "too near zero to tell"}, "in_rev-vdW-DF2": {"bonded": "H to 3 Ru", "bonded_on_the_clean_face": "H to 3 Ru", "bonds_to_the_slab_Å": {"H1–Ru(s)": [1.85, 1.92, 1.94]}, "bader_charge_e": -0.26, "work_function_eV": {"the_layer_alone": 3.56, "with_it": 3.59}, "wavenumbers_cm-1": "692 757 1177", "to_the_nearest_spectators_Å": ["H1–N(l) 3.06", "H1–N(l) 4.03", "H1–N(l) 4.10"], "structure_Å": "H1 0.00 0.00 0.99; Ru(s) -1.29 0.79 -0.08; Ru(s) 0.10 -1.57 -0.16; Ru(s) 1.33 0.76 -0.16; N(l) -2.66 1.49 1.20; N(l) -2.62 -3.05 1.19; N(l) 1.33 3.87 1.19"}, "run_times": ["a search for a fragment's layers with the learned potential PET-MAD (104 atoms): 1,012 s on 16 vCPUs (AMD EPYC).", "anneals by molecular dynamics, and relaxations with a learned potential, and not DFT (76 atoms): 72 s on one shared H100.", "relaxations with a learned potential, and not DFT, 2 runs (76 to 77 atoms): 1 s each on one shared H100.", "rev-vdW-DF2 relaxation of a slab in our DFT code, 9 runs (76 to 77 atoms): 35 to 55 s each on 16 vCPUs (AMD EPYC).", "rev-vdW-DF2 single point on a slab in our DFT code, with a search for lower electronic states, 3 runs (76 to 77 atoms): 16 to 322 s each on 16 vCPUs (AMD EPYC).", "a search for a fragment's poses with the learned potential PET-MAD (65 atoms): 41 s on 16 vCPUs (AMD EPYC).", "a search for a fragment's poses among spectators with the learned potential PET-MAD (77 atoms): 78 s on 16 vCPUs (AMD EPYC).", "r²SCAN+rVV10 single point on a slab in our DFT code, with a search for lower electronic states, 2 runs (76 to 77 atoms): 102 to 106 s each on 16 vCPUs (AMD EPYC).", "optB88-vdW single point on a slab in our DFT code, with a search for lower electronic states, 2 runs (76 to 77 atoms): 42 to 45 s each on 16 vCPUs (AMD EPYC).", "RPBE single point on a slab in our DFT code, with a search for lower electronic states, 2 runs (76 to 77 atoms): 30 to 33 s each on 16 vCPUs (AMD EPYC).", "rev-vdW-DF2 force constants of an adsorbate by finite differences in our DFT code (77 atoms): 60 s on 16 vCPUs (AMD EPYC)."]}